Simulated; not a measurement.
{"formula": "Ba2Pd6SiAs", "space_group": "R-3m", "property": "relaxed structure and formation energy", "method": {"name": "r²SCAN", "program": "dft", "known_error": "On alloys and other crystals with few anions or none in our tests, it missed measured formation enthalpies by 0.05 eV per atom and volumes by 1.5% on average. Its competing phases and elements may have used any of our builds. Put on one zero, their energies agreed within 0.13 meV per atom in nine of ten, but about one magnetic run in fifty ended in another state."}, "notes": ["A learned potential took the relaxation's first steps, and DFT finished it. No distortion of lower symmetry was looked for, except any that an order of spins or orbitals brings, so the crystal may be unstable against one.", "The hull is built from a list of measured and predicted phases of these elements, in the same method. Most of those were relaxed by a learned potential and then loosely by DFT, which in a few left the potential's cell as it was.", "In our tests the cohesive energies of 22 transition metals missed by 0.4 eV per atom on average, and a compound carries its elements' errors in proportion.", "The states at the Fermi level are averaged over about 0.1 eV.", "Our list of phases has no other structure of this formula, so none was compared."], "structure": {"cell": {"a": 6.712, "c": 16.411}, "sites": [["Ba", "6c", 0, 0, 0.2845], ["Pd", "18h", 0.136, 0.864, 0.1113], ["Si", "3a", 0, 0, 0], ["As", "3b", 0, 0, 0.5]], "relaxed_in": "r²SCAN", "before_relaxation": {"source": "a calculated one from the Alexandria database", "space_group": "R-3m", "cell": {"a": 6.768, "c": 16.587}, "sites": [["Ba", "6c", 0, 0, 0.2843], ["Pd", "18h", 0.1366, 0.8634, 0.1106], ["Si", "3a", 0, 0, 0], ["As", "3b", 0, 0, 0.5]]}}, "values": {"formation_energy_eV_per_atom": -0.736, "energy_above_hull_meV_per_atom": 22, "cohesive_energy_eV_per_atom": 4.36, "band_gap_eV": 0.0, "states_at_fermi_level_per_eV_per_atom": 0.42, "unenhanced_sommerfeld_coefficient_mJ_per_K2_per_mol_of_atoms": 0.99, "density_g_per_cm3": 7.91, "volume_Å3_per_atom": 21.34, "magnetic_order": "none", "dimensions_of_bonding": 3, "is_polar": false, "nearest_neighbours_Å": {"Pd–Si": 2.42, "Pd–As": 2.47, "Ba–Pd": 3.25}, "neighbours": {"Ba": "12 Pd (3 at 3.25, 3 at 3.49 and 6 at 3.53 Å), 1 As at 3.54 Å, 3 Si at 3.96 Å and 3 Ba at 4.19 Å [1 more Si at 4.67 Å]", "Pd": "1 Si at 2.42 Å, 1 As at 2.47 Å, 4 Pd (2 at 2.74 and 2 at 2.93 Å) and 4 Ba (1 at 3.25, 1 at 3.49 and 2 at 3.53 Å)", "Si": "6 Pd at 2.42 Å", "As": "6 Pd at 2.47 Å and 2 Ba at 3.54 Å"}, "lowest_mixture_of_other_formulas": [{"formula": "Pd3Si", "space_group": "Pnma", "share_of_atoms": 0.4, "formation_energy_eV_per_atom": -0.608, "structure_is_from": "the Materials Project"}, {"formula": "BaPd2", "space_group": "Fd-3m", "share_of_atoms": 0.3, "formation_energy_eV_per_atom": -0.648, "structure_is_from": "the Materials Project"}, {"formula": "BaPdAs", "space_group": "P-6m2", "share_of_atoms": 0.3, "formation_energy_eV_per_atom": -1.069, "structure_is_from": "the Materials Project"}], "energy_above_that_mixture_meV_per_atom": 22}, "notes_on_the_results": {"notes": ["The formation energy is relative to bcc Ba, fcc Pd (ferromagnetic in r²SCAN, unlike the real metal; the moments lower that metal by about 10 meV per Pd atom), diamond Si and black As (not its usual form).", "No lower state came from starting with parallel spins."]}, "run_times": {"relaxation_and_ground_state": ["The learned potential PET-MAD, first guess at the structure, which DFT may not use (10 atoms): 11 s on 4 vCPUs (AMD EPYC).", "r²SCAN single point, 5 runs (10 atoms): from 12 s (196 k-points, light settings) to 23 s (432 k-points) on 4 vCPUs (AMD EPYC), summing to 82 s.", "r²SCAN relaxation (10 atoms, 6×6×6 k-mesh, 4 steps): 10 s on 16 vCPUs (AMD EPYC).", "r²SCAN single point with band energies (10 atoms, 6×6×6 k-mesh, bands at 111 k-points): 14 s on 16 vCPUs (AMD EPYC).", "Together these used 13 vCPU-minutes."]}}